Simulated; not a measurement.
{"formula": "Y8NiAg2", "space_group": "Cm", "property": "magnetic ground state among collinear orders", "method": {"name": "r²SCAN", "program": "dft", "known_error": "On metals with no moment on V to Ni or in an f shell in our tests, it told rightly whether a magnet has a net moment or is an antiferromagnet in 4 of 7, gave moments to 7 of 18 that have no magnetic order, and made weak magnets' moments several times too large. Its competing phases and elements may have used any of our builds. Put on one zero, their energies agreed within 0.13 meV per atom in nine of ten, but about one magnetic run in fifty ended in another state."}, "notes": ["The moments are spins alone, and a site's is that within a sphere whose radius is about 0.4 of its atom's shortest bond.", "A label such as Y1 counts that element's sites, in the structure's order."], "caution": "Some of these results are doubtful; see the notes after them.", "values": {"magnetic_order": "ferromagnetic", "kind_of_order_is_decided_in_this_method": false, "net_moment_μB_per_formula_unit": 1.21, "magnetisation_T": 0.046, "site_moments_μB": {"Y1": 0.09, "Y2": 0.06, "Y3": 0.04, "Y5": 0.07, "Ni": 0.06}, "spin_polarisation_at_fermi_level_percent": -2, "list_of_orders": [{"order": "parallel spins", "energy_meV_per_magnetic_atom": 0}, {"order": "no moments", "energy_meV_per_magnetic_atom": 7.2}]}, "structure": {"cell": {"a": 7.367, "b": 16.248, "c": 6.041, "beta": 121.69}, "sites": [["Y", "2a", 0, 0, 0], ["Y", "2a", 0.4642, 0, 0.6644], ["Y", "4b", 0.0075, 0.1153, 0.5177], ["Y", "4b", 0.2356, 0.3025, 0.8559], ["Y", "4b", 0.4673, 0.1129, 0.1786], ["Ni", "2a", 0.7434, 0, 0.1706], ["Ag", "4b", 0.241, 0.2225, 0.3558]], "relaxed_in": "r²SCAN", "starting_structure": "a calculated one from the Alexandria database"}, "ground_state": {"method": "r²SCAN", "program": "dft", "energy_above_hull_meV_per_atom": 92}, "notes_on_the_results": {"notes": ["By their coarse meshes of k-points, the list's energies can be several meV off.", "The polarisation is averaged over about 0.1 eV, and is negative since it favours the minority spin.", "The magnetic order is undecided, since the lowest states are too close to rank with confidence. One of them has no moments, and the values are for another. DFT often gives a metal weak moments that the real one lacks, so this one's may not be real.", "No state is clearly lower than this one, of those found from 11 collinear starts. The list's distances and energies, per magnetic atom, are from rougher runs with fewer k-points, on the structure relaxed from parallel spins. With the two compared states relaxed and with the full k-points, the best other state lies 3.2 meV per magnetic atom higher. Most of the moment lies outside the spheres of the atoms that count as magnetic, so these energies aren't couplings between those atoms' spins. One rougher run, whose opposed spins are slight within the atomic spheres, ended 0.2 meV per magnetic atom above parallel spins, and isn't counted among the other states. The atoms that count as magnetic here are half of the Y and all of the Ni."]}}